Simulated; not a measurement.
{"formula": "YPtSb", "space_group": "F-43m", "property": "infrared spectrum", "method": {"name": "r²SCAN, from the harmonic vibrations at Γ and the Born charges", "program": "dft", "known_error": "In our tests of r²SCAN on 200 measured infrared and Raman lines of 41 crystals, half of the frequencies were within 1.6% and nine in ten within 7%, soft ones worst, but no intensity was compared with a measurement."}, "notes": ["By symmetry, the optical modes are 2T2, seen in both Raman and infrared spectra.", "The remaining notes are on the crystal's structure and ground state.", "The ground state's two gaps alone don't show whether spin–orbit coupling has inverted the bands.", "With spin–orbit coupling a gap in r²SCAN is usually too narrow, unless the bands are inverted, so it needn't be nearer the real one than the gap without."], "caution": "Some of these results are doubtful; see the notes after them.", "values": {"infrared_active_lines": 2, "strongest_line_cm-1": 184, "its_intensity_km_per_mol": 103, "total_intensity_km_per_mol": 151, "highest_polar_longitudinal_frequency_cm-1": 187, "lines": [{"frequency_cm-1": 125, "symmetry": "T2", "relative_intensity": 47, "raman_active": true, "kinetic_energy": "Sb 52%, Pt 46%", "motion": "stretches Pt–Sb"}, {"frequency_cm-1": 184, "symmetry": "T2", "relative_intensity": 100, "raman_active": true, "kinetic_energy": "Y 76%, Sb 18%"}]}, "structure": {"cell": {"a": 6.585}, "sites": [["Y", "4a", 0, 0, 0], ["Pt", "4c", 0.25, 0.25, 0.25], ["Sb", "4b", 0.5, 0.5, 0.5]], "relaxed_in": "r²SCAN", "starting_structure": "a measured one from the Crystallography Open Database"}, "ground_state": {"method": "r²SCAN", "program": "dft", "energy_above_hull_meV_per_atom": 0, "magnetic_order": "none"}, "notes_on_the_results": {"notes": ["The Born charges, as means over directions and each element's atoms, are 1.73 for Y, −1.87 for Pt and 0.14 for Sb. A flat surface's strongest phonon polariton, at which the permittivity is −1, lies at 187 cm⁻¹.", "The lines are at their harmonic, transverse frequencies. Stability away from Γ wasn't calculated. Intensities are areas, averaged over directions and for a mole of the formula as it's written. A relative one has the largest as 100. Only the main shares of the kinetic energy are given. A line with no motion named may still stretch bonds.", "Spin–orbit coupling may invert the bands, and these values, which leave it out, could then be far off.", "The remaining notes are on the crystal's structure and ground state.", "Without spin–orbit coupling, a narrow gap in r²SCAN of a compound of Sb, Te, Hg or Tl can be too wide as well as too narrow."]}, "run_times": {"this_property": ["r²SCAN DFPT Γ-point phonons, permittivity and Born charges with their ground state (3 atoms, 8×8×8 k-mesh, 8×8×8 k-mesh for the density and further k-points of its own for the field's response): 38 s on 4 vCPUs (AMD EPYC)."]}}